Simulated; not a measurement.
{"formula": "Ga2S3", "space_group": "P6_1", "property": "refractive index and optical absorption", "method": {"name": "r²SCAN by independent particles, moved to HSE06's gap, without excitons, local fields, phonons or spin–orbit coupling", "program": "dft", "known_error": "In our tests on 54 crystals with direct gaps over 1.2 eV, it missed the refractive index measured below the gap by 3% on average, while Abbe numbers were about a quarter too high, and absorption near the edge was often only half the measured."}, "notes": ["The onsets share the error of HSE06's gap. In our tests on 150 semiconductors to which it gave 1 to 4 eV, HSE06 missed the measured gap by 0.3 eV on average, and was up to about 1 eV too narrow in ionic ones.", "The remaining notes are on the crystal's structure and ground state.", "The gap in r²SCAN is typically 20 to 30% too narrow, by our tests."], "values": {"refractive_index_at_long_wavelengths": 2.34, "electronic_permittivity": 5.48, "refractive_index_at_589_nm": 2.45, "refractive_index_at_589_nm_by_polarisation": {"across c": 2.44, "along c": 2.46}, "birefringence_at_long_wavelengths": 0.01, "birefringence_at_589_nm": 0.014, "abbe_number": 16, "onset_of_direct_absorption_at_1_per_μm_eV": 3.16, "onset_above_band_gap_eV": 0.23, "onset_of_direct_absorption_at_10_per_μm_eV": 4.1, "direct_absorption_at_589_nm_per_μm": 0, "efficiency_of_an_ideal_solar_cell_0.5_μm_thick_by_direct_absorption_percent": 3.6}, "measured": ["Measured on Ga2S3 (γ, F-43m): electronic permittivity 5.8 (298 K, infrared reflectivity).", "Measured on Ga2S3 (β, monoclinic, Cc): size of the birefringence 0.0239 (single crystal)."], "structure": {"cell": {"a": 6.476, "c": 18.141}, "sites": [["Ga", "6a", 0.0055, 0.3313, 0], ["Ga", "6a", 0.018, 0.3641, 0.6636], ["S", "6a", 0.0012, 0.3455, 0.8721], ["S", "6a", 0.0149, 0.3341, 0.5363], ["S", "6a", 0.0129, 0.6743, 0.7112]], "relaxed_in": "r²SCAN", "starting_structure": "a calculated one from the Materials Cloud three-dimensional crystals database, as copied in the data set Massive Atomic Diversity"}, "ground_state": {"method": "r²SCAN", "program": "dft", "energy_above_hull_meV_per_atom": 0, "magnetic_order": "none"}, "notes_on_the_results": {"notes": ["Every transition is moved up by 0.62 eV, which makes the least direct gap 2.93 eV, as in HSE06. That is also its band gap.", "The transition across r²SCAN's least direct gap, at Γ, is allowed: its Kane energy 2|p|²/m is 1.3 eV, as a mean over polarisations (0.00 across c and 4.0 along c).", "Some polarisation reaches 1 per μm at 2.96 eV, and at 3.34 eV all of them do, a spread of 0.39 eV. By axis, it is first reached at 3.34 eV across c and 2.96 eV along c.", "Up to 10 eV, the mean ε₂, smoothed, has a peak of 9.8 at 7.2 eV.", "Sunlight (AM1.5G) offers 2.3 mA/cm² above the band gap of 2.93 eV, of which a film 500 nm thick on a mirror, with no reflection at its front, absorbs 1.5. With only the radiative loss of a perfect absorber with that gap, a film's efficiency would be 3.6%."]}, "run_times": {"this_property": ["HSE06 single point with band energies (30 atoms, 32 k-points, bands at 2 k-points): 3.9 min on 32 vCPUs (AMD EPYC).", "r²SCAN single point with independent-particle optics (30 atoms, 50 k-points, 124 empty bands): 20 min on 4 vCPUs (AMD EPYC).", "r²SCAN single point with independent-particle optics (30 atoms, 50 k-points, 1 k-point for the optics, 50 empty bands): 21 s on 16 vCPUs (AMD EPYC).", "Together these used 3.5 vCPU-hours."]}}